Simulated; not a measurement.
{"formula": "Sr3GaAlSn2", "space_group": "Imm2", "property": "surface energy and work function", "of": {"face": "(1 0 1)", "terminations": ["Sr, with Sn at 0.77 Å, Sr at 1.38 Å, Sn at 2.00 Å, Sr at 2.78 Å and Ga at 3.30 Å beneath it as cut", "Al, with Ga at 0.54 Å beneath it as cut"]}, "method": {"name": "r²SCAN on a slab", "program": "dft", "known_error": "In our r²SCAN tests, work functions were 0.2 eV too low on average and up to 0.7 (37 faces of 16 crystals), and five elements' mean surface energies within 21% of measurement; compounds' are untested."}, "notes": ["The surface stress is rough: in our test on one face of a metal, it went from 0.8 to 1.9 N/m with the mesh and the thickness.", "The cut breaks 7.9 Sr–Al (3.44 to 3.57 Å), 7.9 Sr–Sn (3.43 to 3.45 Å), 7.9 Sr–Sr (4.19 to 4.30 Å), 4.0 Sr–Ga (3.55 Å), 2.0 Al–Sn (2.72 Å) and 2.0 Ga–Sn (2.72 Å) bonds per nm², for the two new faces together.", "The slab's two sides differ, so its energy and stress are their means, and any pair of numbers is in the order of the terminations.", "The slab is bare and stoichiometric. A learned potential (PET-OMat) chose its cut and starting positions, from which r²SCAN relaxed it, with its middle held. A reconstruction may have been missed, and no other thickness was tried.", "The values leave out spin–orbit coupling."], "structure": {"cell": {"a": 4.476, "b": 4.962, "c": 19.791}, "sites": [["Sr", "2a", 0, 0, 0], ["Sr", "2a", 0, 0, 0.3631], ["Sr", "2b", 0, 0.5, 0.6787], ["Ga", "2b", 0, 0.5, 0.1184], ["Al", "2b", 0, 0.5, 0.2425], ["Sn", "2a", 0, 0, 0.5401], ["Sn", "2a", 0, 0, 0.8207]], "relaxed_in": "r²SCAN", "starting_structure": "a calculated one from the Open Quantum Materials Database", "slab": {"atoms": 28, "thickness_A": 17.5, "surface_cell": {"a": 4.96, "b": 10.44, "gamma": 103.7}}}, "values": {"mean_surface_energy_J_per_m2": 0.83, "work_function_eV": [2.58, 3.61], "mean_tensile_surface_stress_averaged_over_directions_N_per_m": 0.7, "outer_atoms_move_out_from_slab_middle_A": [{"Sr": -0.27}, {"Al": -0.47}]}, "ground_state": {"method": "r²SCAN", "program": "dft", "energy_above_hull_meV_per_atom": 0, "magnetic_order": "none"}, "notes_on_the_results": {"notes": ["Another cut of this face gives 0.84 J/m², as the mean of its two sides."]}, "run_times": {"this_property": ["The learned potential PET-OMat, first guess at the structure, which DFT may not use (7 atoms): 17 s on 4 vCPUs (AMD EPYC).", "The learned potential PET-OMat, screening and relaxations of candidate slabs, 3 runs (at most 112 atoms): from 34 s (1 face) to 2.1 min (13 faces) on 16 vCPUs, summing to 3.9 min.", "r²SCAN relaxation in a fixed cell, 5 runs (cell with vacuum): from 15 s (14 atoms, 72 k-points, 4 steps) to 3.3 min (28 atoms, 32 k-points, 6 steps) on 16 vCPUs, summing to 7.4 min.", "r²SCAN single point, 8 runs: from 16 s (14 atoms, 143 k-points, cell with vacuum) to 1.9 min (21 atoms, 78 k-points, cell with vacuum) on 16 vCPUs, summing to 9.5 min.", "Together these used 5.6 vCPU-hours.", "These runs were for 5 cuts of its faces together."]}}